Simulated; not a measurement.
{"formula": "K2AgVS4", "space_group": "Fddd", "property": "Bader charges", "method": {"name": "r²SCAN+rVV10, with Bader's analysis of the density", "program": "our DFT code", "known_error": "In our tests on over 100 crystals, our DFT code's and VASP's mean charges of an element differed by 0.01 e in the median, and by about 0.3 e at most, in perchlorates, where our DFT code's match a calculation with all the electrons."}, "notes": ["A Bader charge is not an oxidation state: in a salt it's usually smaller, and in an alloy it also counts how the atoms share the space.", "Our own script averages the atoms' charges, and gives any maximum of the density on a bond between two like atoms of a non-metal or metalloid to those atoms.", "The remaining notes are on the crystal's structure and ground state.", "r²SCAN+rVV10 puts Cu's and Ag's filled d levels too high, so such a compound's gap is typically 0.6 to 1.1 eV too narrow, and can close."], "values": {"mean_charges_e": {"K": 0.84, "Ag": 0.35, "V": 1.57, "S": -0.9}, "mean_basin_volumes_Å3": {"K": 21.3, "Ag": 21.6, "V": 9.5, "S": 32.2}}, "structure": {"origin_choice": 2, "cell": {"a": 5.765, "b": 12.811, "c": 21.943}, "sites": [["K", "16g", 0.125, 0.125, 0.443], ["Ag", "8a", 0.125, 0.125, 0.125], ["V", "8b", 0.125, 0.125, 0.625], ["S", "32h", 0.0787, 0.2733, 0.9332]], "relaxed_in": "r²SCAN+rVV10", "starting_structure": "a measured one from the Crystallography Open Database"}, "ground_state": {"method": "r²SCAN+rVV10", "program": "our DFT code", "energy_above_hull_meV_per_atom": 0, "magnetic_order": "none"}, "run_times": {"this_property": ["Our DFT code, r²SCAN+rVV10 single point with Bader charges (16 atoms, 120 k-points): 14 s on 16 vCPUs (AMD EPYC)."]}}